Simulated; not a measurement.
{"formula": "MgGe2O5", "space_group": "P-1", "property": "barrier to an ion's migration", "of": {"ion": "Mg", "charge": 2, "mechanism": "vacancy", "path": "the easiest that leads in all three directions"}, "method": {"name": "r²SCAN in a supercell, on paths from nudged elastic bands in the learned potential PET-MAD", "program": "The DFT code, with UPET 0.3.1 and ASE 3.30 for the paths", "known_error": "For doubly charged ions in crystals without moments we have compared only four barriers with measurements, which plain r²SCAN missed by 0.1 to 0.3 eV, three of them too low; the highest of those barriers is about 2.7 eV."}, "notes": ["The barrier is the least energy, above the lowest form of one isolated vacancy, at which the hops that were found join into one network in three directions. The energy to make the vacancy, its binding to other defects, and zero-point motion are left out.", "The supercell has 64 atoms and repeats every 8.7 Å, with the crystal's lattice held. The vacancy is made by removing Mg²⁺, against a uniform background charge, so no polaron goes with it.", "The potential's own figures and the size corrections come from structures that the learned potential PET-MAD relaxed and DFT didn't. The potential was trained on r²SCAN, and has no notion of charge.", "Each energy has its own size correction, for the strain between the defect and its periodic copies, which the potential finds in a cell of 320 atoms. By a sum over point charges, the charge's interaction with its copies makes the barrier too high by about 2.4 eV divided by the static permittivity, which wasn't calculated.", "The search follows a limited number of forms and hops, and can miss a lower path.", "Fixed settings of the search for hops, unless a run says otherwise: BFGS relaxes the defect's forms to 0.015 eV/Å or for 150 steps, whichever comes first. Each hop is first relaxed halfway along, in up to 5 of the roomiest ways past the atoms in between. Only hops that may bear on a barrier, and a few more, get a band, by one of those ways. Another way gets one only if its middle lies below that band's top, so a lower way can be missed. A band starts with 5 to 9 images between its ends, and has springs of 1 eV/Å² and the improved tangent. FIRE moves it to 0.3 eV/Å or for 25 steps, and then, with its top image climbing and looser limits for the others, to 0.04 eV/Å or for 80 steps. A band that passes a resting place is split there. A top image that hasn't settled is then moved on its own, by BFGS. A hop is given up if its ends relax to other places, if over 0.12 eV/Å is left on its top image, or if an atom jumps over 2.2 Å between images. In a larger cell BFGS relaxes each form and saddle to 0.01 eV/Å or for 110 steps, with a saddle kept from moving along its unstable mode, or along its band if none is found. It counts as lost there if its fastest atom's distance to one of its 4 nearest neighbours changes by over 0.3 Å. Any band still running 120 minutes into the search is stopped, and so is any relaxation at 180 minutes.", "Fixed settings of the denser bands in PET-MAD: up to 12 hops that still have no saddle, and may decide the easiest path or the barrier that was asked for, get such bands from two starts, and keep the lower. Those have 7 to 35 images between their ends, whatever number the run has set, and springs of 5 eV/Å². FIRE moves them whole for up to 250 steps, and only then do their top images climb, by BFGS. They are given up 220 minutes into the search, and in this potential the search's other two limits on time are 180 minutes longer than usual.", "Fixed settings of DFT's correction of a hop: it takes up to 10 quasi-Newton steps, which start from the potential's force constants and move no atom over 0.2 Å. They end once the next is predicted to change the energy by under 0.02 eV, or 0.06 after the last that is allowed, and that change is added. A saddle whose first forces reach 0.15 eV/Å (rms) is also tested by a step off it, if any step is left.", "The remaining notes are on the crystal's structure and ground state.", "The gap in r²SCAN is typically 20 to 30% too narrow, by our tests."], "caution": "Some of these results are doubtful; see the notes after them.", "structure": {"cell": {"a": 5.081, "b": 5.491, "c": 6.727, "alpha": 105.87, "beta": 97.64, "gamma": 111.55}, "sites": [["Mg", "2i", 0.3628, 0.7321, 0.2604], ["Ge", "1a", 0, 0, 0], ["Ge", "1b", 0, 0, 0.5], ["Ge", "2i", 0.3083, 0.678, 0.7593], ["O", "2i", 0.0087, 0.356, 0.1507], ["O", "2i", 0.1215, 0.9542, 0.2504], ["O", "2i", 0.2847, 0.8559, 0.5776], ["O", "2i", 0.3122, 0.359, 0.6218], ["O", "2i", 0.408, 0.1965, 0.0045]], "relaxed_in": "r²SCAN", "starting_structure": "a guess, made by putting other elements into another crystal's structure, and relaxing or resizing it with learned potentials"}, "values": {"barrier_in_all_three_directions_eV": 3.4, "hops_calculated_in_DFT": [{"between": "two Mg sites", "length_Å": 4.97, "direction": "along [1 −2 2]", "saddle_above_the_lowest_form_eV": 3.4}], "neighbours_of_the_moving_ion": {"at_the_limiting_saddle": "4 O at 1.81 to 2.05 Å and 2 Ge at 2.40 to 2.75 Å", "nearest_other_atom_there": "O at 2.67 Å", "nearest_O_there_had_they_not_moved": "1.41 to 2.18 Å", "nearest_O_when_it_is_on_its_lattice_site": "6 at 2.02 to 2.30 Å"}, "size_correction_in_the_barrier_eV": -0.22, "by_the_learned_potential_alone": {"barrier_in_all_three_directions_eV": 3.29, "energies_along_the_limiting_hop_without_size_correction_eV": [0.0, 0.36, 0.98, 1.54, 2.47, 3.52, 3.1, 1.98, 1.14, 0.4, 0.01], "limiting_hop_bows_by_Å": 0.6}}, "ground_state": {"method": "r²SCAN", "program": "dft", "energy_above_hull_meV_per_atom": 33, "magnetic_order": "none"}, "notes_on_the_results": {"notes": ["The path also needs 3 other kinds of hop, with lower saddles, which this calculation left to the potential.", "On the potential's vacancy and saddle, r²SCAN found forces of 0.23 eV/Å (rms). Relaxing them in r²SCAN moved atoms by up to 0.05 Å. That took 1 step for the vacancy and 2 steps for the saddle.", "Of 11 candidate hops, the potential has a finished band for 9. The search dropped 1 of the 11 beforehand, for lying over about 5 eV halfway or for sliding to another resting place. With no correction for the cell's size, it has the limiting hop's top at 3.52 eV. The lowest hops that this calculation left to the potential are one of 3.41 Å, with its top at 2.40 eV; one of 4.44 Å, at 2.72 eV; one of 4.14 Å, at 2.81 eV. Those with no finished band include one of 6.02 Å, whose roughly relaxed middle lies at 4.83 eV.", "The easiest path, which crosses the crystal along [111], takes 2.56 eV, by a calculation that rests partly on structures which only the potential relaxed.", "The potential's own barrier is rough, as any over 3 eV is, since a potential learns few cells that are so squeezed.", "In the supercell the potential has 2.81 eV for the saddle that limits its own easiest path, and on the same structures, with no atom moved, a second potential, PET-OMat, has 2.83 eV.", "The remaining notes are on the crystal's structure and ground state.", "Learned potentials relaxed some other structures of this formula and put them higher, and DFT didn't calculate them, so one may still be lower."]}, "run_times": {"this_property": ["The learned potential PET-MAD, relaxations and nudged elastic bands for a vacancy's hops, then single points of the smaller cell in PET-OMat (63 atoms, at least 9 paths, minima and saddles relaxed again with 319 atoms): 17 min on 16 vCPUs (AMD EPYC).", "The learned potential PET-MAD, finite-difference Hessian to precondition DFT's steps, 2 runs (63 atoms): 46 to 68 s each on 4 vCPUs.", "r²SCAN single point, 6 runs (63 atoms, 1 k-point, charged cell): 12 to 36 s each on 4 vCPUs, summing to 1.7 min.", "Together these used 4.8 vCPU-hours."]}}